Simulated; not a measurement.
{"formula": "SrF2", "space_group": "P-62m", "property": "effective masses", "method": {"name": "r²SCAN without spin–orbit coupling or phonons, as the bare bands' conductivity masses, averaged over each edge's carriers at 300 K", "program": "The DFT code and BoltzTraP2 26.3.1", "known_error": "We have no test on bands as narrow as its holes', whose masses depend strongly on the functional, and whose real carriers often hop as small polarons, while in our tests the electrons' masses of 12 semiconductors were 8% off HSE06's."}, "notes": ["A carrier's mass is the harmonic mean over directions.", "The distance to the next band is the least at one k-point, among the states within 0.1 eV of the edge.", "Spin–orbit coupling splits a degenerate valence top, and can make the holes' density-of-states mass lighter.", "The remaining notes are on the crystal's structure and ground state.", "The gap of a halide in r²SCAN is typically 25 to 35% too narrow, by our tests."], "values": {"electron_mass_mₑ": 0.59, "electron_masses_by_direction_mₑ": {"in the ab plane": 0.71, "along c": 0.44}, "electron_density_of_states_mass_mₑ": 0.6, "effective_density_of_conduction_states_at_300_K_per_cm3": 1.2e+19, "conduction_bottom_at": "Γ", "distance_to_the_next_conduction_band_eV": 1.21, "hole_mass_mₑ": 5.5, "hole_masses_by_direction_mₑ": {"in the ab plane": 7.2, "along c": 3.8}, "hole_density_of_states_mass_mₑ": 17, "effective_density_of_valence_states_at_300_K_per_cm3": 1.8e+21, "valence_top_at": "Γ", "distance_to_the_next_valence_band_eV": 0.0}, "structure": {"cell": {"a": 6.384, "c": 3.709}, "sites": [["Sr", "1a", 0, 0, 0], ["Sr", "2d", "1/3", "2/3", 0.5], ["F", "3f", 0.4131, 0, 0], ["F", "3g", 0.7432, 0, 0.5]], "relaxed_in": "r²SCAN", "starting_structure": "a calculated one from the Open Quantum Materials Database"}, "ground_state": {"method": "r²SCAN", "program": "dft", "energy_above_hull_meV_per_atom": 33, "magnetic_order": "none"}, "notes_on_the_results": {"notes": ["Two bands meet at the valence top, to within 5 meV.", "The remaining notes are on the crystal's structure and ground state.", "The crystal lies 33 meV per atom above another structure of this formula, a measured one (COD 9009043) in space group Fm-3m."]}, "run_times": {"this_property": ["r²SCAN single point with band energies (9 atoms, 96 k-points, bands at 48 k-points): 11 s on 4 vCPUs (AMD EPYC).", "r²SCAN single point with band energies, 4 runs (9 atoms, 96 k-points): from 7 s (bands at 236 k-points) to 12 s (bands at 320 k-points) on 16 vCPUs (AMD EPYC), summing to 36 s.", "BoltzTraP2, band interpolation and Boltzmann transport (9 atoms, 7 bands, 473 irreducible k-points): 11 s on 4 vCPUs (AMD EPYC).", "Together these used 11 vCPU-minutes."]}}